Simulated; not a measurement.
{"formula": "Sc4IrAg", "space_group": "F-43m", "property": "plasma frequency and Fermi velocity", "method": {"name": "r²SCAN", "program": "The DFT code and BoltzTraP2 26.3.1", "known_error": "In our tests on 28 metals, its plasma frequencies missed the measured ones by 13% in the median and were mostly too high, most of all in the magnets Fe and FeSn, at 1.7 and 2.6 times the measured."}, "notes": ["BoltzTraP2 interpolated the bands from 286 irreducible k-points. The sums over the Fermi surface are at 300 K, without spin–orbit coupling. The plasma frequency is Drude's, unscreened. All electrons are taken to have one mean free path λ, which isn't calculated. Correlations that make electrons heavier are left out."], "structure": {"cell": {"a": 12.586}, "sites": [["Sc", "16e", 0.1075, 0.1075, 0.1075], ["Sc", "24f", 0.313, 0, 0], ["Sc", "24g", 0.5627, 0.25, 0.25], ["Ir", "16e", 0.8948, 0.8948, 0.8948], ["Ag", "16e", 0.3329, 0.3329, 0.3329]], "relaxed_in": "r²SCAN", "starting_structure": "a calculated one from the Alexandria database"}, "values": {"plasma_frequency_eV": 1.24, "rms_fermi_velocity_1e5_m_per_s": 1.13, "resistivity_times_mean_free_path_1e-16_ohm_m2": 39.6}, "ground_state": {"method": "r²SCAN", "program": "dft", "energy_above_hull_meV_per_atom": 27, "magnetic_order": "none"}, "notes_on_the_results": {"notes": ["On their own k-mesh, these sums have 0.96 states per eV and atom at the Fermi level."]}, "run_times": {"this_property": ["r²SCAN single point with band energies, 9 runs (24 atoms, 5×5×5 k-mesh): from 28 s (bands at 16 k-points) to 8.0 min (bands at 320 k-points) on 16 vCPUs (Intel Xeon), summing to 34 min.", "BoltzTraP2, band interpolation and Boltzmann transport, 5 runs (24 atoms, 15 bands): from 2 s (16 irreducible k-points) to 6 s (286 irreducible k-points) on 4 vCPUs (AMD EPYC), summing to 17 s.", "Together these used 9.0 vCPU-hours."]}}